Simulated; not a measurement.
{"series": "AlBr2*, on the clean faces of conductors", "what_changes": "the face", "about": "These values are gathered from the members' own records, and the series may have further members that aren't given here. A pair of members is compared in the methods that have both. The methods disagree on it if two put it in opposite orders, each by more than any stated margin, and it's otherwise too close to tell if one is within that margin. Signs are counted likewise. A percentage is null where the mean size is within the margin. Agreement between methods doesn't show that they're right.", "quantities": [{"quantity": "the energy of Al(solid) + 2 HBr(g) → AlBr2* + H2(g), in eV", "methods_and_checks": ["Plane-wave PAW DFT. rev-vdW-DF2 made the structures and vibrations, from starts that learned potentials proposed, and r²SCAN+rVV10, optB88-vdW and RPBE are single points on those structures. optB88-vdW is close kin to rev-vdW-DF2, so their agreement shows little, and RPBE has no dispersion, so it binds large fragments too weakly. A star marks what is adsorbed. Each fragment is alone in its cell on a clean face, where a film that grows is crowded and rough. Energies are electronic, with no zero-point energy unless they say so. Against 9 binding energies of H, O and small molecules on Ru, Rh and Ir, derived from measurements, the mean absolute error was 0.33 eV (29% of the mean size) in rev-vdW-DF2, 0.49 (43%) in r²SCAN+rVV10, 0.33 (29%) in optB88-vdW and 0.29 (25%) in RPBE. In rev-vdW-DF2, all of them were too strong. RPBE's error is mostly that of NH₃ and two alkanes, which it binds too weakly or not at all. In rev-vdW-DF2, 7 differences between them of over 0.2 eV (0.61 on average) were 25% off, and 100% had the right sign. So rev-vdW-DF2 missed our pass mark (0.2 eV and 25%, with differences under 50% off and 85% right in sign). Trends between faces are barely tested. No measured case had a halogen, a precursor or a large ligand, or was on Mo or a compound. In all 26 whole reactions that were checked against tabulated enthalpies (of metal halides, carbonyls and RuO₄), all four methods put the way from the gaseous precursor to the film too far uphill, by a mean 1.6 to 1.9 eV a molecule (47% to 57% of the mean size). Their spread doesn't show this error, and how it's shared among the steps is unknown."], "members": [{"member": "Al₃Sc(111)", "rev-vdW-DF2": -3.38, "r²SCAN+rVV10": -3.51, "optB88-vdW": -3.6, "RPBE": -2.77}, {"member": "Al₃Ta(110)", "rev-vdW-DF2": -3.36, "r²SCAN+rVV10": -3.51, "optB88-vdW": -3.52, "RPBE": -2.73}, {"member": "Al₃Ti(110)", "rev-vdW-DF2": -3.6, "r²SCAN+rVV10": -3.73, "optB88-vdW": -3.75, "RPBE": -2.96}, {"member": "D0₂₃-ZrAl₃(110)", "rev-vdW-DF2": -3.56, "r²SCAN+rVV10": -3.67, "optB88-vdW": -3.71, "RPBE": -2.95}, {"member": "Mo(110)", "note": "In DFT 3 of its 4 starts didn't stay whole, and the lowest of those became Al* + 2 Br*, so this minimum may be a high and short-lived one, whose energy is no guide to how strongly the face binds it.", "rev-vdW-DF2": -3.92, "r²SCAN+rVV10": -4.15, "optB88-vdW": -4.12, "RPBE": -3.09}, {"member": "Mo(111)", "note": "In DFT 1 of its 2 starts didn't stay whole, and the lowest of those became AlBr* + Br*, so this minimum may be a high and short-lived one, whose energy is no guide to how strongly the face binds it.", "rev-vdW-DF2": -5.19, "r²SCAN+rVV10": -5.58, "optB88-vdW": -5.31, "RPBE": -4.39}, {"member": "W(110)", "note": "It is 0.36 eV higher in rev-vdW-DF2 in the lowest pose found with no bond past the usual limit. In DFT 3 of its 5 starts didn't stay whole, and the lowest of those became AlBr* + Br*, so this minimum may be a high and short-lived one, whose energy is no guide to how strongly the face binds it.", "rev-vdW-DF2": -4.32, "r²SCAN+rVV10": -4.68, "optB88-vdW": -4.43, "RPBE": -3.5}, {"member": "γ-TiAl(110)", "rev-vdW-DF2": -3.64, "r²SCAN+rVV10": -3.83, "optB88-vdW": -3.82, "RPBE": -3.05}], "agreement": {"margin": 0.05, "all methods but RPBE": {"on_each_member's_sign": {"agree": 8, "disagree": 0}, "on_each_pair's_order": {"agree": 25, "disagree": 0, "too_close_to_tell": 3}}, "all methods": {"on_each_member's_sign": {"agree": 8, "disagree": 0}, "on_each_pair's_order": {"agree": 24, "disagree": 0, "too_close_to_tell": 4}}, "r²SCAN+rVV10 against rev-vdW-DF2": {"on_each_member's_sign": {"agree": 8, "disagree": 0}, "on_each_pair's_order": {"agree": 25, "disagree": 0, "too_close_to_tell": 3}, "mean_difference": -0.211, "mean_absolute_difference_as_percent_of_the_mean_size": 5.5, "mean_absolute_difference_in_changes_between_members_as_percent_of_their_mean_size": 18.5}, "optB88-vdW against rev-vdW-DF2": {"on_each_member's_sign": {"agree": 8, "disagree": 0}, "on_each_pair's_order": {"agree": 25, "disagree": 0, "too_close_to_tell": 3}, "mean_difference": -0.161, "mean_absolute_difference_as_percent_of_the_mean_size": 4.2, "mean_absolute_difference_in_changes_between_members_as_percent_of_their_mean_size": 6.8}, "RPBE against rev-vdW-DF2": {"on_each_member's_sign": {"agree": 8, "disagree": 0}, "on_each_pair's_order": {"agree": 24, "disagree": 0, "too_close_to_tell": 4}, "mean_difference": 0.691, "mean_absolute_difference_as_percent_of_the_mean_size": 17.9, "mean_absolute_difference_in_changes_between_members_as_percent_of_their_mean_size": 17.8}}}]}